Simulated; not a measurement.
{"formula": "Ca2MnIr4Si3", "space_group": "P-4m2", "property": "orbital make-up of the electronic states", "method": {"name": "r²SCAN, with Löwdin's projections of the states", "program": "our DFT code", "known_error": "In our tests on 61 crystals, our DFT code and VASP agreed within 0.05 eV on a centre and 1 point on a share nine times in ten, but another choice of orbitals often changes a share by 10 to 60% of itself, and typically moves a centre by 0.1 eV, or by 0.3 for an early metal's d and 0.7 for a metal's p."}, "notes": ["Our DFT code projects the states on free atoms' orbitals, made orthogonal by Löwdin's method, and our own script averages over energy, so counts and shares are approximate.", "A shell's centre is the mean energy of the middle 80% of its filled states, over all its element's atoms, and its marks are the means around their 10% and 90% points. Its count includes its share of the bonds, so a formally empty shell has one too.", "Energies are from the Fermi level, and states are counted down to −12 eV, or −17 for Si 3p. A shell may have gaps between its marks, so its centre is a mean and needn't be a level. Weight in a distant band can pull a mark far out, and the centre too.", "Densities of states are of both spins, and are converged to about 5%, except beside narrow peaks and in dips. Those at the Fermi level are averaged over about 0.1 eV, so beside a steep edge they take in its tail.", "The rest of the states lies in shells that aren't named, such as most elements' outer s, or in no orbital, as between the atoms. Most metals' empty p shells aren't projected on, so their neighbours' counts and shares take in part of that weight.", "The empty d shell of Ca is projected on for the shares, and not for the counts.", "The d shell of Ca is wide enough to take in part of the neighbours' states, so its weight at the Fermi level can be too high.", "These states are calculated without spin–orbit coupling, which would split Ir 5d.", "The remaining notes are on the crystal's structure and ground state.", "r²SCAN can give a metal moments that are too large, or that the real one lacks, and can choose the wrong order."], "values": {"filled_shells": {"Mn 3d": {"electrons_per_atom": 5.6, "centre_eV": -3.0, "lower_mark_eV": -4.8, "upper_mark_eV": -1.2}, "Ir 5d": {"electrons_per_atom": 8.3, "centre_eV": -3.34, "lower_mark_eV": -5.6, "upper_mark_eV": -1.5}, "Si 3p": {"electrons_per_atom": 3.0, "centre_eV": -4.32, "lower_mark_eV": -6.3, "upper_mark_eV": -1.1}}, "states_at_the_fermi_level_per_eV_per_atom": 0.31, "mean_states_per_eV_per_atom_in_ranges_from_the_fermi_level": {"−1.5 to 0 eV": 0.43, "−0.3 to 0 eV": 0.29, "0 to 0.3 eV": 0.38, "0 to 1.5 eV": 0.44}, "shares_at_the_fermi_level_percent": {"Ir 5d": 33, "Si 3p": 24, "Ca 3d": 14, "Mn 3d": 8, "the rest": 20}, "states_at_the_fermi_level_per_eV_per_atom_of_its_element": {"Ca 3d": 0.22, "Mn 3d": 0.26, "Ir 5d": 0.26, "Si 3p": 0.25}}, "structure": {"cell": {"a": 4.117, "c": 9.987}, "sites": [["Ca", "2g", 0, 0.5, 0.2515], ["Mn", "1a", 0, 0, 0], ["Ir", "1c", 0.5, 0.5, 0.5], ["Ir", "1d", 0, 0, 0.5], ["Ir", "2g", 0, 0.5, 0.865], ["Si", "1b", 0.5, 0.5, 0], ["Si", "2g", 0, 0.5, 0.6246]], "relaxed_in": "r²SCAN", "starting_structure": "a calculated one from the Alexandria database"}, "ground_state": {"method": "r²SCAN", "program": "our DFT code", "energy_above_hull_meV_per_atom": 0, "magnetic_order": "antiferromagnetic"}, "notes_on_the_results": {"notes": ["Within 1.5 eV of the Fermi level the density of states, per eV and atom and averaged over about 0.1 eV, is highest (0.75) at the lower end of that range. Within 1.5 eV of the Fermi level it is lowest (0.28) at −0.10 eV."]}, "run_times": {"this_property": ["Our DFT code, r²SCAN single point with density of states, 2 runs (20 atoms, 144 k-points, 847-point k-mesh for the density of states, spin-polarised): 2.6 to 4.4 min each on 16 vCPUs (Intel Xeon).", "Of these, the runs added for the analysis of the shells (methods run: r²SCAN) used 71 vCPU-minutes.", "Of these, the runs added for the analysis of the Fermi level (methods run: r²SCAN) used 42 vCPU-minutes.", "A calculation may also rest on runs that weren't added for it."]}}